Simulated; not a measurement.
{"formula": "YCd4O(BO3)3", "space_group": "Cm", "property": "Pockels effect", "method": {"name": "r²SCAN perturbation theory for χ⁽²⁾, the Raman tensors, the Born charges and the vibrations at Γ, in a clamped cell at 0 K and at low optical frequency", "program": "The DFT code, with our own scripts for combining those by Veithen, Gonze and Ghosez's formula", "known_error": "The error of these figures isn't known, since our tests against measurement counted no such run."}, "notes": ["The remaining notes are on the crystal's structure and ground state.", "The gap in r²SCAN is typically 20 to 30% too narrow, by our tests."], "caution": "Some of these results are doubtful; see the notes after them.", "structure": {"cell": {"a": 7.924, "b": 15.726, "c": 3.491, "beta": 99.99}, "sites": [["Y", "2a", 0.0006, 0, -0.0041], ["Cd", "4b", 0.1401, 0.3882, 0.3351], ["Cd", "4b", 0.2615, 0.184, 0.6337], ["B", "2a", 0.3693, 0, 0.7062], ["B", "4b", 0.4513, 0.3039, 0.0868], ["O", "2a", 0.195, 0, 0.5832], ["O", "2a", 0.8236, 0, 0.4231], ["O", "4b", 0.0879, 0.1417, 0.0681], ["O", "4b", 0.2901, 0.324, 0.8919], ["O", "4b", 0.4556, 0.0763, 0.7671], ["O", "4b", 0.476, 0.2323, 0.3129]], "relaxed_in": "r²SCAN", "starting_structure": "a measured one from the Crystallography Open Database"}, "values": {"largest_r_pm_per_V": null, "largest_n3r_pm_per_V": null, "largest_n3r_over_the_permittivity_along_the_field_pm_per_V": null}, "ground_state": {"method": "r²SCAN", "program": "dft", "energy_above_hull_meV_per_atom": 5, "magnetic_order": "none"}, "notes_on_the_results": {"notes": ["This run failed a check, so its figures are only in these notes, as calculated, and aren't given as values. A polar vibration, at 11 cm⁻¹, is too near zero to tell whether the crystal would distort, since for such a vibration a real frequency under 25 cm⁻¹ can't be told from an imaginary one. That vibration's kinetic energy is 52% O, 33% Cd and 15% Y. The polar vibrations' springs are so weak, above all that of the one at 11 cm⁻¹, that an error of 0.06 eV/Å² in the force constants could change the result by more than a quarter.", "The electrons' response keeps r²SCAN's own gap, which is about 2.7 eV on its k-mesh, though a mesh can miss the band edges. The cell is clamped, as above its acoustic resonances, so the part that a piezoelectric strain adds is left out.", "r in pm/V, with its electrons' and its ions' parts in brackets, and x along a, y along b and z normal to both: r₄₂ = −4.21 (−0.51, −3.70), r₆₂ = −2.44 (−0.71, −1.73), r₁₃ = +1.71 (+0.45, +1.26), r₁₁ = +1.56 (+0.48, +1.08), r₂₁ = −0.77 (−0.74, −0.03), r₅₃ = +0.34 (+0.33, +0.01), and the other independent entries are smaller.", "The largest coefficient for any polarisation of the light and direction of the field is 4.89 pm/V, for light polarised at θ = 53° from z and φ = 62° from x, and a field at θ = 84° from z and φ = −90° from x. The clamped permittivity along that field is 12.8.", "Of that coefficient, taken as positive, the electrons give +0.80 pm/V and the ions +4.09. The ions' largest part comes from the vibration at 11 cm⁻¹ (+3.83 pm/V, with its kinetic energy 52% on O, 33% on Cd and 15% on Y). With the force constants stiffer by an assumed error of 0.06 eV/Å², the largest r would be about 1.68 pm/V. With them as much softer, it could change far more.", "The electrons' refractive index n at low frequency is 1.851 for light polarised at θ = 20° from z and φ = 180° from x; 1.892 along b; 1.926 at θ = 70° from z and φ = 0° from x (x lies along a, and z is normal to a and b). A field E changes the refractive index n by −n³rE/2.", "The product n³r reaches 33.3 pm/V, for about the same light and field as r.", "The ratio of n³r to the clamped permittivity along the field reaches 2.60 pm/V, for about the same light and field as r."]}, "run_times": {"this_property": ["r²SCAN DFPT Raman tensors and χ⁽²⁾ with their ground state (18 atoms, 63 k-points, further k-points of its own for the field's response): 2.0 min on 16 vCPUs (AMD EPYC).", "r²SCAN DFPT Γ-point phonons, permittivity and Born charges with their ground state (18 atoms, 81 k-points, further k-points of its own for the field's response): 50 s on 16 vCPUs (AMD EPYC).", "Together these used 46 vCPU-minutes."]}}